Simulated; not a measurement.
{"formula": "CuCoP2O7", "space_group": "P1", "property": "a calculation that gave no result", "of": {"calculation": "the vibrations' shifts with pressure"}, "method": {"name": "the vibrations' shifts with pressure, for the crystal as relaxed in r²SCAN+U (U = 2.3 eV on Co)", "program": "dft"}, "notes": ["The remaining notes are on the crystal's structure and ground state.", "r²SCAN binds monovalent Cu in oxides too weakly against divalent Cu and the metal, by about 0.1 eV for each Cu atom in our test against measurement. So it makes Cu₂O unstable against CuO and Cu, though the real one is stable.", "r²SCAN+U can choose the wrong magnetic order, or give one to a crystal that really has none.", "With a U, an order of the d orbitals can distort a crystal far more than it really does."], "caution": "Some of these results are doubtful; see the notes after them.", "structure": {"cell": {"a": 4.555, "b": 5.231, "c": 5.411, "alpha": 101.29, "beta": 100.87, "gamma": 101.12}, "sites": [["Cu", "1a", 0, 0, 0], ["Co", "1a", 0.9897, 0.6456, 0.4066], ["P", "1a", 0.4231, 0.5123, 0.895], ["P", "1a", 0.6038, 0.1, 0.4763], ["O", "1a", 0.2399, 0.6717, 0.7521], ["O", "1a", 0.243, 0.3541, 0.0467], ["O", "1a", 0.2905, 0.9322, 0.3093], ["O", "1a", 0.5323, 0.3089, 0.6952], ["O", "1a", 0.7277, 0.6955, 0.0681], ["O", "1a", 0.7874, 0.932, 0.6183], ["O", "1a", 0.7883, 0.2535, 0.3249]], "relaxed_in": "r²SCAN+U (U = 2.3 eV on Co)", "starting_structure": "a calculated one from the Materials Project"}, "ground_state": {"method": "r²SCAN+U", "program": "dft", "energy_above_hull_meV_per_atom": 25, "magnetic_order": "antiferromagnetic"}, "notes_on_the_results": {"notes": ["No shifts with pressure are given, since the cell's shape doesn't follow smoothly.", "The remaining notes are on the crystal's structure and ground state.", "The crystal's relaxation began in space group C2 with 11 atoms in the primitive cell, and didn't keep that symmetry.", "The crystal lies 25 meV per atom above another structure of this formula, one built by analogy with a form of ZnCoP₂O₇, in space group P2_1/c.", "The crystal has moments on Cu, which has no U, and in our tests on such compounds the gap in r²SCAN+U was typically a third of HSE06's."]}, "run_times": {"this_calculation": ["r²SCAN+U relaxation in a fixed cell, 11 runs (22 atoms, 168 k-points, spin-polarised): from 88 s (4 steps) to 4.1 min (6 steps) on 16 vCPUs (AMD EPYC), summing to 29 min."]}}